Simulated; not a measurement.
{"formula": "MgSiAsP", "space_group": "I2_12_12_1", "property": "point defect", "of": {"defect": "As vacancy"}, "method": {"name": "HSE06 supercell at one k-point, with the atoms held where r²SCAN left them after a search in PBEsol, and corrected for its size", "program": "VASP 6.6.1, with our DFT code for the band gap and the permittivities, and pydefect 0.10.1 for the correction", "known_error": "Seven anion vacancies' levels were 0.5 eV from measured ones on average."}, "notes": ["Charges from +3 to −1 were calculated, in a supercell of 48 atoms whose images lie 10.6 Å apart. There, at one mean-value k-point, away from Γ, VASP relaxed 13 defect structures with PBEsol, and then, with r²SCAN, the best at each charge that the defect held. A relaxation stops, often at its first step in the second functional, once it is predicted to gain under 4 meV more in the first or 8 meV in the second, and that gain is counted. One that runs out of steps may have up to 50 meV left. The size correction (after Kumagai and Oba) uses a static permittivity of 10.3 to 10.7 by axis.", "The remaining notes are on the crystal's structure and ground state.", "The gap in r²SCAN is typically 20 to 30% too narrow, by our tests."], "caution": "Some of these results are doubtful; see the notes after them.", "values": {"host_band_gap_eV": 1.89, "stable_charges": [3, 2, 1, 0, -1], "transition_levels": [{"charges": "+3/+2", "above_valence_band_eV": 0.17, "below_conduction_band_eV": 1.72}, {"charges": "+2/+1", "above_valence_band_eV": 0.2, "below_conduction_band_eV": 1.69}, {"charges": "+1/0", "above_valence_band_eV": 0.87, "below_conduction_band_eV": 1.02}, {"charges": "0/-1", "above_valence_band_eV": 1.17, "below_conduction_band_eV": 0.72}]}, "structure": {"cell": {"a": 5.78, "b": 5.853, "c": 10.44}, "sites": [["Mg", "4c", 0, 0.25, 0.1172], ["Si", "4c", 0, 0.25, 0.621], ["As", "4a", 0.2838, 0, 0.25], ["P", "4b", 0.25, 0.5452, 0]], "relaxed_in": "r²SCAN", "starting_structure": "a calculated one, made by putting other elements into a structure from the Materials Project or the Crystallography Open Database and relaxing it with the learned potential PET-OMat"}, "ground_state": {"method": "r²SCAN", "program": "our DFT code", "energy_above_hull_meV_per_atom": 5, "magnetic_order": "none"}, "notes_on_the_results": {"notes": ["VASP then ran HSE06 on five of the defect's structures and on the perfect cell, with the atoms held. Those are the states that were stable in r²SCAN or might become so, and the hybrid hasn't tested any other charge. The valence-band top is the perfect cell's highest level, moved by r²SCAN's step from its k-point to the true top, and the gap of 1.9 eV is HSE06's by our DFT code.", "As the Fermi level rises through the gap, the defect's charge goes from +3 to +2, then +1, then 0, then −1. (+3/+2) lies 0.17 eV above the valence-band top and 1.72 eV below the conduction-band bottom. (+2/+1) lies 0.20 eV above the valence-band top and 1.69 eV below the conduction-band bottom. (+1/0) lies 0.87 eV above the valence-band top and 1.02 eV below the conduction-band bottom. (0/−1) lies 1.17 eV above the valence-band top and 0.72 eV below the conduction-band bottom.", "Counting from the valence-band top, the study from r²SCAN's energies, in the same gap, has (+3/+2) at 0.12 eV; (+2/+1) at 0.15 eV; (+1/0) at 0.88 eV; (0/−1) at 1.24 eV.", "At a charge of +3, its 2 nearest Si (at first 2.35 Å away) move about 0.55 Å outwards, and its 2 nearest Mg (at first 2.60 Å away) move about 0.25 Å outwards. At a charge of +2, with one unpaired electron and 47% of the atoms' spin on one Si, its 2 nearest Si (at first 2.35 Å away) move by 0.1 to 0.5 Å outwards, and its 2 nearest Mg (at first 2.60 Å away) move about 0.1 Å outwards. At a charge of +1, its 2 nearest Si (at first 2.35 Å away) move about 0.05 Å inwards, and its 2 nearest Mg (at first 2.60 Å away) move about 0.1 Å inwards. At a charge of 0, with one unpaired electron and 48% of the atoms' spin on two Si, its 2 nearest Si (at first 2.35 Å away) move about 0.1 Å inwards, and its 2 nearest Mg (at first 2.60 Å away) move about 0.4 Å inwards. At a charge of −1, its 2 nearest Si (at first 2.35 Å away) move about 0.2 Å inwards, and its 2 nearest Mg (at first 2.60 Å away) move about 0.55 Å inwards.", "That near the valence-band top, and at so high a charge, (+3/+2) and (+2/+1) may not lie in the gap at all, given the error of the correction for the cell's size.", "The charge +2 is stable by only 0.01 eV, which is within this method's error, so it may not be stable at all."]}, "run_times": {"this_property": ["Our DFT code, r²SCAN single point (8 atoms, 72 k-points): 10 s on 4 vCPUs (AMD EPYC).", "Our DFT code, HSE06 single point with band energies (8 atoms, 4×4×4 k-mesh, bands at 3 k-points): 42 s on 16 vCPUs (AMD EPYC).", "Our DFT code, r²SCAN single point with band energies (8 atoms, 5×5×5 k-mesh, bands at 4 k-points): 11 s on 4 vCPUs (AMD EPYC).", "Our DFT code, r²SCAN DFPT Γ-point phonons, permittivity and Born charges with their ground state (8 atoms, 96 k-points, further k-points of its own for the field's response): 31 s on 16 vCPUs (AMD EPYC).", "pydefect, finite-size charge corrections, 18 runs: 1 to 2 s each on 4 vCPUs, summing to 35 s.", "Its runs, timed or not, include those on the perfect crystal, and the semilocal search for the defect's structures."]}}